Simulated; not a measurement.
{"material": "amorphous As₃₅Se₃₅Te₃₀", "family": "infrared chalcogenide glasses", "design": {"base": "As", "second": "Te", "second_percent": 30, "third": "Se", "third_percent": 35, "fourth": null, "fourth_percent": 0}, "nominal_atomic_percent": {"As": 35.0, "Se": 35.0, "Te": 30.0}, "method": "A learned potential (a NEP) cooled 6 melts of about 100 atoms (starting temperature 1200 K) at 0.7 K/ps, under 0.3 GPa, and another, PET-MAD, annealed them. r²SCAN+rVV10 then relaxed each glass's atoms and volume at 0 K. The melts were cooled under a load, which was chosen to bring six trial glasses near their measured densities. So fast a quench leaves more disorder than a real glass has, and the composition may really crystallise or unmix. VASP then calculated the cells in r²SCAN+rVV10 at one k-point, without spin. A cell counts as relaxed if no force is over 0.15 eV/Å. A learned potential proposes how the ions follow a strain or a field, and directions in which it slides are pinned. That can leave one cell's modulus a fifth too high. The moduli are Voigt's averages, an upper bound. Neighbours are counted within 0.4 Å of the sum of their covalent radii but not across four-membered rings, and their means are over the atoms. The mean bond length averages each kind of bond's median. The formation energy is from the elements' crystals and molecules, whose runs had their own cutoff and k-meshes, with no correction. The electrons' responses are plain r²SCAN's. The spectrum is of independent electrons on a finer mesh, with the empty bands raised by HSE06's shift. Tauc's line is fitted where α is 100,000 to 400,000 per cm. The index is at 1550 nm, from that spectrum alone. The index leaves out the defects' absorption, below the Tauc gap or under 0.25 eV in r²SCAN. A nearly gapless cell's index can be a fifth from the others'.", "check_against_measurements": {"summary": "Against measurements on chalcogenide films and glasses, this method's mean error, and its root-mean-square error in a change, were: density 3% low and 4% (32 cases, and 1 with no value); Young's modulus 14% low and 20% (32 cases); index 7% high and 11% (18 cases); dielectric constant κ 4% high and 24% (8 cases, and 2 with no value); Tauc gap 22% low and 29% (27 cases). Over amorphous materials of all sorts, they were 1% high and 2% for 50 bond lengths, and 1% high and 13% for 53 coordination numbers. Between like materials the Tauc gap did no better than predicting no change. There were too few cases to judge dielectric constant κ. No formation energy or thermal conductivity was compared.", "properties": {"density": {"bar": "met", "least_change_taken_as_resolved": "10%"}, "Young's modulus": {"bar": "missed, with an error in a change of 20%, against a bar of 13% and 44% for predicting no change", "least_change_taken_as_resolved": "22%"}, "refractive index": {"bar": "missed, with an error in a change of 11%, against a bar of 3.5% and 22% for predicting no change", "least_change_taken_as_resolved": "13%"}, "mean bond length": {"bar": "missed, with an error in a change of 2.7% among films, against a bar of 2% and 22% for predicting no change", "least_change_taken_as_resolved": "4%"}, "mean coordination number": {"bar": "missed, with an error in a change of 13% (15% among films), against a bar of 10% and 69% for predicting no change", "least_change_taken_as_resolved": "17%"}}, "failed": {"Tauc gap, between like materials": "an error in a change of 29%, against a bar of 9% and 24% for predicting no change"}}, "remarks": ["Tauc's line is fitted to the cells' mean r²SCAN spectrum of independent electrons, raised by that much, where α is 100,000 to 400,000 cm⁻¹."], "density_g_per_cm3": {"mean": 4.897, "standard_error": 0.023, "cells": 6}, "youngs_modulus_gpa": {"mean": 16.074, "standard_error": 0.928, "cells": 6}, "refractive_index": {"mean": 3.522, "standard_error": 0.063, "cells": 4}, "tauc_gap_ev": {"mean": 0.985, "standard_error": 0.06, "cells": 4}, "mean_coordination": {"mean": 2.393, "standard_error": 0.014, "cells": 6}, "mean_bond_length_angstrom": {"mean": 2.542, "standard_error": 0.002, "cells": 6}, "formation_energy_ev_per_atom": {"mean": 0.036, "standard_error": 0.002, "cells": 6}, "reuss_lower_bound_on_youngs_modulus_gpa": 13.681, "neighbours": {"As": {"As": {"number": 0.486, "median_distance_angstrom": 2.519}, "Se": {"number": 1.762, "median_distance_angstrom": 2.424}, "Te": {"number": 0.767, "median_distance_angstrom": 2.657}}, "Se": {"As": {"number": 1.762, "median_distance_angstrom": 2.424}, "Se": {"number": 0.029, "median_distance_angstrom": 2.352}, "Te": {"number": 0.195, "median_distance_angstrom": 2.611}}, "Te": {"As": {"number": 0.894, "median_distance_angstrom": 2.657}, "Se": {"number": 0.228, "median_distance_angstrom": 2.611}, "Te": {"number": 1.022, "median_distance_angstrom": 2.801}}}, "spectrum": {"note": "Near and below the gap it includes the defect states that so fast a quench leaves.", "photon_energy_ev": [0.5, 1.0, 1.5, 2.0, 2.5, 3.0, 3.5, 4.0], "epsilon_2": [5.394, 1.174, 3.942, 8.244, 11.24, 12.201, 12.149, 11.545]}, "notes_on_the_results": {"remarks": ["Cell 2 gave no response to a field. The electrons didn't reach self-consistency.", "Cell 3 gave no response to a field. Its gap in r²SCAN is under 0.25 eV, which is too narrow for a finite field.", "Cell 4 gave no response to a field. Its gap in r²SCAN is under 0.25 eV, which is too narrow for a finite field.", "HSE06's highest filled and lowest empty levels at Γ, which may be a defect's, lie 1.03, 1.24, 0.25, 0.30 eV apart in the cells. It puts the six levels on each side of the gap 0.38 eV further apart, on average, than r²SCAN does.", "The cells' own indices are 3.343, 3.645, 3.538, 3.555, and those cells' mean density is 4.896 g/cm³."]}, "run_times": ["melt and quench on a learned NEP in LAMMPS, and an anneal on PET-MAD-S 1.6, 6 runs (97 to 103 atoms): 970 to 1,230 s each on 4 vCPUs (AMD EPYC).", "r²SCAN+rVV10 relaxation in VASP, 6 runs (97 to 103 atoms): 638 to 3,373 s each on 16 vCPUs (AMD EPYC, Intel Xeon).", "r²SCAN response to a field in VASP (97 atoms): 1,353 s on 16 vCPUs (Intel Xeon).", "r²SCAN+rVV10 force constants in VASP (97 atoms): 674 s on 16 vCPUs (AMD EPYC).", "r²SCAN+rVV10 elastic constants in VASP, 6 runs (97 to 103 atoms): 923 to 2,077 s each on 16 vCPUs (AMD EPYC).", "HSE06 levels in VASP, 4 runs (97 to 103 atoms): 212 to 247 s each on 16 vCPUs (AMD EPYC).", "r²SCAN optical spectrum in VASP, 4 runs (97 to 103 atoms): 332 to 824 s each on 16 vCPUs (AMD EPYC, Intel Xeon).", "r²SCAN response to a field in VASP, with no result, 3 runs: 113 to 13,853 s each on 16 vCPUs (AMD EPYC, Intel Xeon)."]}